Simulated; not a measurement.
{"formula": "Sn5Te6", "space_group": "R-3m", "property": "pair of antisites", "of": {"defect": "Sn and Te on each other's sites", "charge": 0}, "method": {"name": "r²SCAN+rVV10 supercell, relaxed in a fixed cell", "program": "dft", "known_error": "It wasn't checked against measurement; in our tests larger cells changed it by up to 0.52 eV, and may change it by more where the two atoms aren't neighbours or leave their sites."}, "notes": ["Two nearby atoms of unlike elements, from among Sn and Te, were exchanged in a supercell of 77 atoms that repeats every 11.5 Å, and all atoms were relaxed in the fixed cell.", "An element's sites are numbered in the order in which the structure lists them.", "The values leave out spin–orbit coupling."], "values": {"energy_to_exchange_two_nearby_atoms_eV": 1.22}, "structure": {"cell": {"a": 4.34, "c": 64.353}, "sites": [["Sn", "3a", 0, 0, 0], ["Sn", "6c", 0, 0, 0.2744], ["Sn", "6c", 0, 0, 0.4524], ["Te", "6c", 0, 0, 0.0855], ["Te", "6c", 0, 0, 0.1897], ["Te", "6c", 0, 0, 0.3617]], "relaxed_in": "r²SCAN+rVV10", "starting_structure": "a calculated one, made by putting other elements into a structure from the Materials Project or the Crystallography Open Database and relaxing it with the learned potential PET-OMat"}, "ground_state": {"method": "r²SCAN+rVV10", "program": "dft", "energy_above_hull_meV_per_atom": 0, "magnetic_order": "none"}, "notes_on_the_results": {"notes": ["The cheapest pair is Sn2–Te1 (3.03 Å), whose exchange takes 1.22 eV.", "The mean distance to the atoms that were nearest to each site goes from 3.11 to 3.18 Å with Te on Sn2's site (5 Te and 1 Sn, which end at 2.88 to 3.52 Å) and from 3.17 to 3.09 Å with Sn on Te1's site (1 Te and 5 Sn, which end at 2.88 to 3.24 Å). Those atoms are each site's nearest before the swap, and needn't be so afterwards.", "A learned potential (PET-OMat) gave DFT its first guesses, and found no other low minimum by pushing the atoms around this pair, leaving aside any in which it goes back. Also relaxed: Sn3–Te2 (2.96 Å), 0.04 eV higher; Sn1–Te3 (3.10 Å), 0.13 eV higher; Sn2–Te3 (3.19 Å), 0.20 eV higher; Sn3–Te1 (3.31 Å), 0.46 eV higher; Sn1–Te1 (5.50 Å), 0.48 eV higher; Sn2–Te2 (5.45 Å), 0.63 eV higher; Sn3–Te3 (5.84 Å), 0.65 eV higher. Part of that comparison is only on the relaxation's coarser k-points."]}, "run_times": {"this_property": ["The learned potential PET-OMat, relaxations of a supercell with an antisite pair (77 atoms, 8 defect positions): 60 s on 16 vCPUs (AMD EPYC).", "r²SCAN+rVV10 relaxation in a fixed cell, 5 runs (77 atoms, 12 k-points): from 7 s (5 steps) to 9 s (7 steps) on one H100 GPU, summing to 38 s.", "r²SCAN+rVV10 relaxation in a fixed cell, 4 runs (77 atoms, 12 k-points): from 1.9 min (4 steps) to 3.8 min (5 steps) on 16 vCPUs (AMD EPYC), summing to 11 min.", "r²SCAN+rVV10 single point, 2 runs (11 atoms): 24 s (84 k-points) and 1.9 min (525 k-points) on 4 vCPUs (AMD EPYC).", "r²SCAN+rVV10 single point, 3 runs (77 atoms, 75 k-points): 7.5 to 8.9 min each on 16 vCPUs (AMD EPYC), summing to 24 min.", "r²SCAN+rVV10 single point (77 atoms, 75 k-points): 15 s on one H100 GPU.", "Together these used 9.7 vCPU-hours and 53 s of an H100.", "Its runs, timed or not, include those on the perfect crystal."]}}